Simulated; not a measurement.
{"formula": "VMo2Al", "space_group": "Ama2", "property": "relaxed structure and formation energy", "method": {"name": "r²SCAN", "program": "dft", "known_error": "On alloys and other crystals with few anions or none in our tests, it missed measured formation enthalpies by 0.05 eV per atom and volumes by 1.5% on average. Its competing phases and elements may have used one too. Put on one zero, their energies agreed within 0.13 meV per atom in nine of ten, but about one magnetic run in fifty ended in another state."}, "notes": ["A learned potential took the relaxation's first steps, and DFT finished it. No distortion of lower symmetry was looked for, except any that an order of spins or orbitals brings, so the crystal may be unstable against one.", "The hull is built from a list of measured and predicted phases of these elements, in the same method. Most of those were relaxed by a learned potential and then loosely by DFT, which in a few left the potential's cell as it was.", "In our tests the cohesive energies of 22 transition metals missed by 0.4 eV per atom on average, and a compound carries its elements' errors in proportion.", "The states at the Fermi level are averaged over about 0.1 eV.", "A label such as Mo1 counts that element's sites, in the structure's order.", "The formation energy is relative to bcc V, bcc Mo and fcc Al.", "Our list of phases has no other structure of this formula, so none was compared."], "structure": {"cell": {"a": 4.933, "b": 6.876, "c": 6.897}, "sites": [["V", "4b", 0.25, 0.1266, 0], ["Mo", "4a", 0, 0, 0.3796], ["Mo", "4b", 0.25, 0.3757, 0.252], ["Al", "4b", 0.25, 0.2557, 0.6271]], "relaxed_in": "r²SCAN", "before_relaxation": {"source": "a calculated one from the Open Quantum Materials Database", "space_group": "Ama2", "cell": {"a": 4.967, "b": 6.899, "c": 6.92}, "sites": [["V", "4b", 0.25, 0.1268, 0], ["Mo", "4a", 0, 0, 0.3793], ["Mo", "4b", 0.25, 0.3753, 0.2517], ["Al", "4b", 0.25, 0.2556, 0.627]]}}, "values": {"formation_energy_eV_per_atom": -0.269, "energy_above_hull_meV_per_atom": 5, "cohesive_energy_eV_per_atom": 5.15, "band_gap_eV": 0.0, "states_at_fermi_level_per_eV_per_atom": 0.59, "unenhanced_sommerfeld_coefficient_mJ_per_K2_per_mol_of_atoms": 1.39, "density_g_per_cm3": 7.66, "volume_Å3_per_atom": 14.62, "magnetic_order": "none", "dimensions_of_bonding": 3, "is_polar": true, "nearest_neighbours_Å": {"V–Mo": 2.43, "Mo–Mo": 2.47, "V–Al": 2.7}, "neighbours": {"V": "8 Mo (2 at 2.43 to 2.44 and 6 at 2.97 to 3.02 Å), 4 Al (1 at 2.70, 1 at 2.72 and 2 at 2.74 Å) and 2 V at 3.02 Å", "Mo1": "6 Mo (2 at 2.47, 2 at 2.97 and 2 at 2.99 Å), 4 Al (2 at 2.72 and 2 at 2.74 Å) and 4 V (2 at 2.97 and 2 at 3.02 Å)", "Mo2": "4 V (1 at 2.43, 1 at 2.44 and 2 at 3.00 Å), 4 Al (1 at 2.72, 1 at 2.75 and 2 at 2.76 Å) and 6 Mo (2 at 2.97, 2 at 2.99 and 2 at 3.00 Å)", "Al": "4 V (1 at 2.70, 1 at 2.72 and 2 at 2.74 Å) and 8 Mo at 2.72 to 2.76 Å [icosahedron]"}, "lowest_mixture_of_other_formulas": [{"formula": "VMo5Al2", "space_group": "P-4m2", "share_of_atoms": 0.8, "formation_energy_eV_per_atom": -0.274, "structure_is_from": "OQMD"}, {"formula": "V3Al", "space_group": "Fm-3m", "share_of_atoms": 0.2, "formation_energy_eV_per_atom": -0.278, "structure_is_from": "our own calculations"}], "energy_above_that_mixture_meV_per_atom": 5}, "notes_on_the_results": {"notes": ["The relaxed crystal is itself among the listed phases, one from OQMD.", "No lower state came from starting with parallel or opposed spins."]}, "run_times": {"relaxation_and_ground_state": ["The learned potential PET-OMat, first guess at the structure, which DFT may not use (8 atoms): 8 s on 4 vCPUs (Intel Xeon).", "r²SCAN single point, 9 runs (8 atoms): from 11 s (250 k-points, light settings) to 32 s (250 k-points, spin-polarised, light settings) on 4 vCPUs (AMD EPYC), summing to 3.1 min.", "r²SCAN single point, 4 runs (16 atoms, 144 k-points, spin-polarised, light settings): 19 to 27 s each on 16 vCPUs (AMD EPYC), summing to 93 s.", "r²SCAN relaxation (8 atoms, 320 k-points, 5 steps): 17 s on 16 vCPUs (AMD EPYC).", "r²SCAN single point with band energies (8 atoms, 360 k-points, bands at 301 k-points): 16 s on 16 vCPUs (AMD EPYC).", "Together these used 47 vCPU-minutes."]}}